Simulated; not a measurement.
{"formula": "La5ScZn6", "space_group": "Immm", "property": "optical response and colour of a metal", "method": {"name": "r²SCAN", "program": "dft", "known_error": "In our tests on 21 metals, its reflectance near 633 nm missed the measured one by 4 percentage points in the median, but by 19 to 28 in copper, TiN and AuAl₂, and in an earlier test by 38 in VN."}, "notes": ["The spectrum is that of independent particles, without local fields or spin–orbit coupling. The free electrons' damping isn't calculated, but taken as 0.1 eV. The transitions between bands are smeared by 0.1 eV, and their lifetimes, which would smooth peaks and dips, are left out.", "A reflectance is a flat surface's at normal incidence, and the colour is that of its mirror reflection in daylight. They and ε are means over polarisations. The film is free-standing and has that mean ε, and the sunlight is AM1.5G. The sphere is far smaller than the wavelength, and a value for a range is a mean over photon energy.", "r²SCAN misplaces the f levels of La, so the transitions from or to them are unreliable.", "The lowest plasmon is taken as the first energy at which ε₁ rises through zero with an ε₂ under 2, or under 5 if that zero is sharp. The strongest peak of energy loss can lie far higher. Over 8 eV ε₁ often grazes zero, so the plasmon can be many eV wide, and another zero could have counted. Its energy hasn't been tested against measurement."], "structure": {"cell": {"a": 5.164, "b": 7.368, "c": 15.697}, "sites": [["La", "2a", 0, 0, 0], ["La", "4i", 0, 0, 0.3222], ["La", "4j", 0.5, 0, 0.1628], ["Sc", "2d", 0.5, 0, 0.5], ["Zn", "4h", 0, 0.2029, 0.5], ["Zn", "8l", 0, 0.2776, 0.1526]], "relaxed_in": "r²SCAN", "starting_structure": "a calculated one from the Alexandria database"}, "values": {"unscreened_plasma_energy_of_free_electrons_eV": 3.02, "least_unscreened_plasma_energy_over_polarisations_eV": 2.85, "polarisation_of_plasmon_and_onset": "none, as they are those of the mean ε", "lowest_plasmon_eV": 11.94, "interband_onset_eV": null, "reflectance_percent": {"450 nm": 60, "550 nm": 61, "633 nm": 59, "650 nm": 58}, "permittivity_at_633_nm": {"ε1": -3.6, "ε2": 22}, "interband_ε2": {"0.5 eV": 73, "0.75 eV": 37, "1 eV": 31, "1.25 eV": 30, "1.5 eV": 27, "2 eV": 22, "3 eV": 9.0, "5 eV": 6.7}, "plasmonic_quality_−ε1/ε2_at_633_nm": 0.16, "colour_CIELAB": {"L*": 82, "a*": -2, "b*": 1, "C*": 2}, "sunlight_absorbed_by_an_opaque_piece_percent": 38, "daylight_through_a_10_nm_film_percent": 22, "width_of_hyperbolic_range_eV": 0.0, "absorption_of_a_small_sphere_in_water_um2_per_um3": {"400 to 700 nm": 18, "700 to 1350 nm": 5.2}, "mean_interband_ε2_from_800_to_2500_nm": 36}, "ground_state": {"method": "r²SCAN", "program": "dft", "energy_above_hull_meV_per_atom": 27, "magnetic_order": "none"}, "notes_on_the_results": {"notes": ["The free electrons' plasma energy is 3.02 eV (3.1 along a, 3.1 along b and 2.8 along c). With the transitions between bands, the lowest plasmon lies at 11.94 eV, where the mean ε₁ rises through zero and ε₂, with the free electrons' part, is 0.33.", "The mean ε₂ of the transitions between bands is already over 1 at 0.3 eV, the lowest energy that is looked at, so no onset is given. A clear window, in which it stays under 1 just above the plasmon, is looked for only where the plasmon lies under 5 eV.", "The absorption of a small sphere of it in water has no strong, clear peak between 0.5 and 5 eV, but rises to 74 μm² per μm³ by 5 eV. The sphere's plasmon needs ε₁ near −3.5 and a small ε₂."]}, "run_times": {"this_property": ["r²SCAN single point with independent-particle optics (12 atoms, 192 k-points, 96-point k-mesh for the optics, 219 bands, k·p interpolation between the k-points): 4.1 min on 4 vCPUs (Intel Xeon)."]}}